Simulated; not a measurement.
{"formula": "Mg2Rh5Si2Sb", "space_group": "P4/mbm", "property": "relaxed structure and formation energy", "method": {"name": "r²SCAN", "program": "dft", "known_error": "On alloys and other crystals with few anions or none in our tests, it missed measured formation enthalpies by 0.05 eV per atom and volumes by 1.5% on average. Its competing phases and elements may have used any of our builds. Put on one zero, their energies agreed within 0.13 meV per atom in nine of ten, but about one magnetic run in fifty ended in another state."}, "notes": ["A learned potential took the relaxation's first steps, and DFT finished it. No distortion of lower symmetry was looked for, except any that an order of spins or orbitals brings, so the crystal may be unstable against one.", "The values with spin–orbit coupling rest on a further run, with no atom moved. All the others leave it out.", "The hull is built from a list of measured and predicted phases of these elements, in the same method. Most of those were relaxed by a learned potential and then loosely by DFT, which in a few left the potential's cell as it was.", "In our tests the cohesive energies of 22 transition metals missed by 0.4 eV per atom on average, and a compound carries its elements' errors in proportion.", "The states at the Fermi level are averaged over about 0.1 eV.", "A label such as Rh1 counts that element's sites, in the structure's order.", "Our list of phases has no other structure of this formula, so none was compared."], "structure": {"cell": {"a": 9.465, "c": 3.417}, "sites": [["Mg", "4g", 0.1718, 0.6718, 0], ["Rh", "2c", 0, 0.5, 0.5], ["Rh", "8j", 0.0749, 0.2107, 0.5], ["Si", "4g", 0.3743, 0.8743, 0], ["Sb", "2a", 0, 0, 0]], "relaxed_in": "r²SCAN", "before_relaxation": {"source": "a calculated one from the Alexandria database", "space_group": "P4/mbm", "cell": {"a": 9.558, "c": 3.433}, "sites": [["Mg", "4g", 0.1718, 0.6718, 0], ["Rh", "2c", 0, 0.5, 0.5], ["Rh", "8j", 0.0752, 0.2104, 0.5], ["Si", "4g", 0.3739, 0.8739, 0], ["Sb", "2a", 0, 0, 0]]}}, "values": {"formation_energy_eV_per_atom": -0.723, "energy_above_hull_meV_per_atom": 37, "cohesive_energy_eV_per_atom": 4.97, "band_gap_eV": 0.0, "states_at_fermi_level_per_eV_per_atom": 0.26, "unenhanced_sommerfeld_coefficient_mJ_per_K2_per_mol_of_atoms": 0.62, "density_g_per_cm3": 8.04, "volume_Å3_per_atom": 15.3, "magnetic_order": "none", "formation_energy_with_spin_orbit_eV_per_atom": -0.719, "band_gap_with_spin_orbit_eV": 0.0, "states_at_fermi_level_with_spin_orbit_per_eV_per_atom": 0.26, "dimensions_of_bonding": 3, "is_polar": false, "nearest_neighbours_Å": {"Rh–Si": 2.36, "Mg–Si": 2.71, "Rh–Sb": 2.72}, "neighbours": {"Mg": "3 Si (1 at 2.71 and 2 at 2.85 Å), 10 Rh (2 at 2.86, 4 at 2.97 and 4 at 3.10 Å) and 2 Mg at 3.42 Å", "Rh1": "4 Si at 2.40 Å, 4 Rh at 2.83 Å and 4 Mg at 2.86 Å", "Rh2": "2 Si at 2.36 Å (93° apart), 2 Sb at 2.72 Å, 4 Rh (1 at 2.83, 1 at 2.87 and 2 at 2.99 Å) and 4 Mg (2 at 2.97 and 2 at 3.10 Å)", "Si": "6 Rh (4 at 2.36 and 2 at 2.40 Å) and 3 Mg (1 at 2.71 and 2 at 2.85 Å)", "Sb": "8 Rh at 2.72 Å [cube]"}, "shortest_distances_of_other_pairs_Å": {"Si–Si": 3.37, "Sb–Sb": 3.42, "Mg–Sb": 3.51, "Si–Sb": 3.74}, "lowest_mixture_of_other_formulas": [{"formula": "MgRh6Si4", "space_group": "P-6m2", "share_of_atoms": 0.412, "formation_energy_eV_per_atom": -0.847, "structure_is_from": "Alexandria"}, {"formula": "Mg2Rh3Sb2", "space_group": "R3m", "share_of_atoms": 0.35, "formation_energy_eV_per_atom": -0.64, "structure_is_by_analogy": true}, {"formula": "Mg2Rh3Si", "space_group": "Cmmm", "share_of_atoms": 0.15, "formation_energy_eV_per_atom": -0.768, "structure_is_from": "Alexandria"}, {"formula": "MgRh4Si2", "space_group": "Pnma", "share_of_atoms": 0.087, "formation_energy_eV_per_atom": -0.825, "structure_is_by_analogy": true}], "energy_above_that_mixture_meV_per_atom": 37}, "notes_on_the_results": {"notes": ["The formation energy is relative to hcp Mg, fcc Rh, diamond Si and rhombohedral Sb.", "No lower state came from starting with parallel spins.", "Its electrons could fill whole bands, but these overlap the next by at least 1.64 eV."]}, "run_times": {"relaxation_and_ground_state": ["The learned potential PET-MAD, first guess at the structure, which DFT may not use (20 atoms): 18 s on 4 vCPUs (AMD EPYC).", "r²SCAN single point, 4 runs (20 atoms): from 20 s (108 k-points, light settings) to 61 s (108 k-points, spin-polarised, light settings) on 4 vCPUs (Intel Xeon), summing to 3.0 min.", "r²SCAN single point (20 atoms, 288 k-points): 19 s on 16 vCPUs (Intel Xeon).", "r²SCAN relaxation (20 atoms, 126 k-points, 4 steps): 8 s on 16 vCPUs (AMD EPYC).", "r²SCAN single point with band energies (20 atoms, 144 k-points, bands at 102 k-points): 27 s on 16 vCPUs (Intel Xeon).", "r²SCAN single point with density of states (20 atoms, 81 k-points, 648-point k-mesh for the density of states): 19 s on 16 vCPUs (Intel Xeon).", "r²SCAN+SOC single point with density of states (20 atoms, 81 k-points, 648-point k-mesh for the density of states): 67 s on 16 vCPUs (Intel Xeon).", "Together these used 50 vCPU-minutes."]}}